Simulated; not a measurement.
{"material": "amorphous SiO₂/largely crystalline HfO₂ with an oxide layer of 50% Sr and 50% Y", "family": "dipole layers between amorphous silica and largely crystalline hafnia", "design": {"dopant": "Sr", "codopant": "Y", "share": 50}, "added_cations_1e14_per_cm2": {"Sr": 3.63, "Y": 3.63}, "method": "Learned potentials made this structure. NEP89 quenched the two films, and PET-MAD relaxed them, and then, with every mass set to 25 u, melted the middle of the stack at 5000 K, held it at 3200 K for 4.5 ps, cooled it to 1400 K in 9 ps and then to 100 K, and relaxed it. r²SCAN at 500 eV (PAW, Γ point, dipole correction) then relaxed it for up to 12 steps, towards 0.12 eV/Å. Atoms tagged 0 stayed where the potentials put them, and those tagged 2 moved as one body. The undoped stacks' and crystalline oxides' values were calculated beforehand in the DFT code, with the same PAW files. A threshold shift is the vacuum step of a blank, which is the same stack with a layer of HfO₂, less this stack's.", "check_against_measurements": "This method missed its check: for six elements, differences between mean shifts were 0.32 V off, where 0.25 was allowed and predicting no change gives 0.44. That supports a large change's direction, and not its size. The other quantities are unchecked. Measured with Sr alone, in other stacks: the most negative of five caps of unknown dose (Kirsch et al., Applied Physics Letters, 2008), whose shifts were 0.25 to 0.6 V in size (Sivasubramani et al., VLSI Symposium 2007). Measured with Y alone, in other stacks: −0.14 V for 0.1 nm of its oxide, and −0.22 V for 0.7 nm (Zheng et al., IEEE Transactions on Electron Devices, 2022).", "limits": "There is no silicon channel, gate metal or fixed charge, and the layer was put at the interface by hand. The potentials have no explicit long-range electrostatics. PET-MAD's energies favour large dipoles more than r²SCAN's do, so it probably exaggerates differences between layers. The slab's free faces can set its gap. The melt's height is fixed by an assumed volume for each oxide, which the added thickness mostly repeats.", "note": "This is one small glass. Its step scatters from glass to glass by 0.6 to 1.2 V, depending on the layer, so only the mean of many is a prediction. A state's shares are as the DFT code divides it among the atoms, and another division would give other shares.", "zero_of_the_shifts": "The blank only adds HfO₂ to HfO₂, which should shift nothing, yet its vacuum step lies 0.26 ± 0.05 V from that of the stack with no layer, for an unknown cause. So the zero of these shifts is unsure by about that much, and those from the blank were mostly more negative than the measured ones.", "threshold_shift_of_all_cells_V": {"mean": -0.611, "standard_error": 0.078, "cells": 128, "mean_from_the_stack_with_no_layer": -0.346}, "r2SCAN": {"vacuum_step_hafnia_less_silica_eV": -0.37, "slab_gap_eV": 3.799, "highest_filled_state_shares": {"O": 0.95, "Si": 0.0, "Hf": 0.02, "Sr": 0.02, "Y": 0.02}, "lowest_empty_state_shares": {"O": 0.43, "Si": 0.0, "Hf": 0.56, "Sr": 0.0, "Y": 0.0}, "threshold_shift_V": -0.92, "largest_force_left_eV_per_angstrom": 0.1, "dopants": {"Sr": {"effective_coordination_number": 4.63, "oxygen_bond_angstrom": 2.532, "share_of_its_oxygens_on_Si": 0.59, "share_of_its_oxygens_on_Hf": 0.47}, "Y": {"effective_coordination_number": 5.15, "oxygen_bond_angstrom": 2.256, "share_of_its_oxygens_on_Si": 0.25, "share_of_its_oxygens_on_Hf": 0.75}}, "Si_O_Si_bridges": 43, "oxygens_on_one_Si": 10, "O_O_bonds": 0}, "structure_from_the_learned_potentials": {"cell_angstrom": [10.5, 10.5, 29.0], "elements": "O O O Si O Si Si Si Si O O O Si O O Si O O Si O Si O O Si O Si O Si O Si O O O O O Si O O Si O Si O O O O O O Si O O O O O O O Si O Si Si Si Si O Si O O O O O Si O O O O Hf O Hf Hf O O O O O O O O O Hf Hf O O O Hf O Hf O O O O Hf O Hf O O O Hf O Hf Hf O O O O Hf Hf Hf O Hf Hf O Hf O O O Hf Hf Hf O O O Hf O Hf O O O O O O O O Hf O O O Sr O Sr Y Y O Y O Sr O Sr O O Y O O O O", "tags": "101001111001011111000011000010001111110101010010000100011110101101010100221221221222211121211122222122112111212212211112111122121221112121111222111111111111111111", "positions_angstrom": [[1.014, 4.532, 10.616], [8.64, 5.703, 7.579], [1.906, 9.712, 9.247], [5.654, 4.928, 6.769], [6.681, 10.021, 8.879], [5.366, 0.408, 8.773], [0.169, 8.189, 14.171], [0.722, 4.196, 12.204], [1.828, 4.927, 9.304], [6.353, 4.644, 8.216], [8.553, 8.902, 7.461], [9.556, 7.601, 13.141], [1.719, 0.686, 8.56], [8.05, 0.019, 12.315], [7.294, 6.279, 12.096], [9.1, 0.56, 11.232], [4.897, 1.043, 10.161], [1.473, 8.508, 13.274], [2.967, 1.622, 5.991], [2.766, 3.223, 5.68], [8.082, 9.222, 8.958], [2.188, 3.916, 8.049], [7.982, 7.878, 9.902], [1.456, 1.33, 11.458], [8.873, 7.211, 5.432], [7.969, 4.474, 8.426], [9.904, 9.843, 5.42], [2.728, 4.519, 6.634], [8.358, 7.045, 16.079], [0.227, 0.651, 5.961], [0.451, 7.987, 6.802], [4.494, 1.259, 5.498], [9.564, 4.316, 12.319], [9.113, 10.154, 9.844], [8.278, 4.416, 9.991], [3.186, 8.727, 9.014], [8.874, 2.124, 10.966], [5.621, 6.796, 10.097], [8.563, 2.838, 6.038], [1.485, 1.647, 9.84], [8.208, 5.837, 6.008], [7.098, 3.579, 12.384], [2.876, 1.287, 7.585], [5.409, 0.492, 12.731], [8.455, 3.114, 7.652], [5.592, 3.574, 5.904], [4.24, 6.002, 12.195], [9.53, 8.482, 6.248], [0.432, 0.506, 7.577], [6.58, 5.996, 5.961], [1.726, 0.815, 5.299], [3.336, 7.972, 10.461], [4.114, 5.325, 6.895], [0.811, 6.047, 8.588], [7.326, 1.817, 5.623], [6.854, 7.37, 11.042], [2.905, 0.741, 11.885], [4.456, 1.342, 11.706], [4.139, 6.516, 10.67], [1.43, 6.865, 7.336], [6.62, 9.868, 12.869], [1.761, 5.754, 6.185], [8.36, 3.617, 11.424], [1.123, 2.629, 12.321], [8.563, 4.352, 5.352], [3.27, 5.484, 9.778], [5.712, 1.647, 7.736], [4.323, 9.682, 8.404], [5.797, 2.002, 6.166], [6.276, 8.717, 11.764], [2.737, 7.598, 7.966], [9.898, 2.016, 5.657], [8.232, 3.112, 21.888], [9.706, 10.111, 23.272], [1.806, 8.284, 20.125], [9.707, 3.111, 23.272], [1.868, 8.361, 22.169], [4.481, 4.744, 19.241], [0.501, 4.859, 23.64], [2.981, 6.611, 21.885], [6.31, 5.387, 14.629], [5.702, 6.613, 21.691], [8.56, 1.362, 23.701], [3.309, 4.861, 23.699], [8.23, 6.614, 21.888], [4.589, 1.924, 19.373], [6.373, 3.111, 19.388], [10.003, 7.906, 16.969], [0.501, 8.362, 23.643], [8.534, 9.461, 17.264], [5.701, 10.111, 21.691], [1.104, 10.073, 19.42], [1.411, 7.117, 17.809], [0.617, 6.659, 19.551], [0.455, 3.11, 21.684], [5.75, 1.361, 23.648], [2.984, 3.111, 21.884], [8.561, 8.363, 23.701], [4.455, 3.11, 23.275], [1.695, 1.53, 20.072], [7.119, 1.362, 22.176], [3.308, 1.362, 23.698], [1.215, 1.744, 15.489], [6.453, 6.376, 17.712], [7.12, 4.862, 22.174], [7.121, 1.224, 20.031], [2.964, 3.29, 19.027], [8.164, 9.858, 19.201], [0.452, 10.11, 21.685], [1.627, 4.867, 20.015], [0.453, 6.612, 21.686], [8.562, 4.864, 23.7], [5.608, 6.46, 19.518], [7.117, 8.362, 22.178], [1.871, 4.859, 22.169], [9.838, 0.807, 19.015], [10.312, 2.711, 19.591], [5.346, 4.452, 13.068], [9.576, 6.183, 18.326], [4.452, 10.111, 23.275], [7.047, 8.39, 20.076], [3.372, 3.326, 17.149], [8.675, 3.51, 18.846], [3.141, 8.346, 17.532], [1.869, 1.362, 22.168], [9.706, 6.612, 23.272], [9.913, 8.623, 19.303], [5.75, 4.86, 23.645], [6.946, 4.936, 20.109], [4.453, 6.61, 23.275], [5.705, 3.11, 21.69], [4.956, 10.347, 19.552], [6.28, 10.099, 18.15], [6.509, 3.65, 17.49], [3.308, 8.361, 23.697], [4.51, 8.094, 19.043], [0.501, 1.362, 23.64], [4.172, 9.389, 16.227], [0.559, 7.064, 15.332], [9.093, 4.43, 15.803], [8.169, 5.042, 17.396], [2.98, 10.111, 21.885], [8.23, 10.112, 21.888], [5.749, 8.361, 23.65], [1.116, 4.147, 15.813], [1.346, 5.096, 13.327], [2.936, 6.84, 14.159], [8.398, 5.878, 14.07], [6.517, 8.604, 16.387], [3.125, 10.186, 18.81], [4.914, 4.851, 16.429], [4.472, 2.889, 12.028], [3.517, 1.322, 15.502], [6.708, 9.361, 14.374], [0.384, 8.2, 11.177], [4.147, 3.945, 14.556], [0.18, 0.294, 11.69], [10.303, 0.612, 16.397], [0.974, 3.145, 18.151], [10.086, 9.346, 15.162], [1.062, 9.645, 17.413], [3.761, 6.7, 16.482]]}, "structure_after_r2SCAN": {"cell_angstrom": [10.5, 10.5, 29.0], "elements": "O O O Si O Si Si Si Si O O O Si O O Si O O Si O Si O O Si O Si O Si O Si O O O O O Si O O Si O Si O O O O O O Si O O O O O O O Si O Si Si Si Si O Si O O O O O Si O O O O Hf O Hf Hf O O O O O O O O O Hf Hf O O O Hf O Hf O O O O Hf O Hf O O O Hf O Hf Hf O O O O Hf Hf Hf O Hf Hf O Hf O O O Hf Hf Hf O O O Hf O Hf O O O O O O O O Hf O O O Sr O Sr Y Y O Y O Sr O Sr O O Y O O O O", "tags": "101001111001011111000011000010001111110101010010000100011110101101010100221221221222211121211122222122112111212212211112111122121221112121111222111111111111111111", "positions_angstrom": [[0.983, 4.445, 10.517], [8.64, 5.703, 7.579], [1.952, 9.716, 9.213], [5.654, 4.928, 6.769], [6.681, 10.021, 8.879], [5.351, 0.374, 8.708], [0.175, 8.254, 13.749], [0.766, 4.201, 12.118], [1.833, 4.92, 9.282], [6.353, 4.644, 8.216], [8.553, 8.902, 7.461], [9.533, 7.64, 12.764], [1.719, 0.686, 8.56], [8.043, 0.06, 12.179], [7.232, 6.204, 11.932], [9.155, 0.563, 11.157], [4.772, 0.941, 10.069], [1.464, 8.507, 12.816], [2.967, 1.622, 5.991], [2.766, 3.223, 5.68], [8.082, 9.222, 8.958], [2.188, 3.916, 8.049], [8.025, 7.846, 9.837], [1.471, 1.33, 11.461], [8.873, 7.211, 5.432], [7.969, 4.474, 8.426], [9.904, 9.843, 5.42], [2.728, 4.519, 6.634], [8.42, 7.111, 15.752], [0.227, 0.651, 5.961], [0.451, 7.987, 6.802], [4.494, 1.259, 5.498], [9.614, 4.312, 12.251], [9.16, 10.132, 9.787], [8.326, 4.436, 9.967], [3.237, 8.751, 8.953], [8.964, 2.122, 10.84], [5.642, 6.803, 9.918], [8.563, 2.838, 6.038], [1.5, 1.639, 9.839], [8.208, 5.837, 6.008], [7.174, 3.493, 12.304], [2.876, 1.287, 7.585], [5.434, 0.499, 12.6], [8.455, 3.114, 7.652], [5.592, 3.574, 5.904], [4.329, 6.062, 12.078], [9.53, 8.482, 6.248], [0.432, 0.506, 7.577], [6.58, 5.996, 5.961], [1.726, 0.815, 5.299], [3.439, 8.028, 10.393], [4.114, 5.325, 6.895], [0.811, 6.047, 8.588], [7.326, 1.817, 5.623], [6.849, 7.343, 10.914], [2.926, 0.79, 11.915], [4.46, 1.36, 11.61], [4.182, 6.555, 10.564], [1.43, 6.865, 7.336], [6.634, 9.873, 12.697], [1.761, 5.754, 6.185], [8.431, 3.58, 11.359], [1.134, 2.639, 12.306], [8.563, 4.352, 5.352], [3.248, 5.522, 9.75], [5.712, 1.647, 7.736], [4.353, 9.652, 8.234], [5.797, 2.002, 6.166], [6.286, 8.713, 11.6], [2.737, 7.598, 7.966], [9.898, 2.016, 5.657], [8.414, 3.268, 21.427], [9.888, 10.267, 22.811], [1.981, 8.419, 19.63], [9.89, 3.268, 22.811], [2.05, 8.517, 21.708], [4.624, 4.836, 18.831], [0.684, 5.016, 23.179], [3.164, 6.767, 21.424], [6.421, 5.391, 14.438], [5.884, 6.769, 21.23], [8.742, 1.519, 23.24], [3.491, 5.018, 23.238], [8.412, 6.771, 21.428], [4.738, 2.021, 19.02], [6.518, 3.22, 18.991], [10.082, 7.996, 16.578], [0.683, 8.518, 23.182], [8.629, 9.533, 16.862], [5.883, 10.268, 21.23], [1.232, 10.208, 18.949], [1.477, 7.19, 17.352], [0.745, 6.781, 19.122], [0.637, 3.267, 21.223], [5.932, 1.517, 23.187], [3.166, 3.268, 21.423], [8.743, 8.52, 23.24], [4.637, 3.266, 22.814], [1.842, 1.664, 19.616], [7.301, 1.519, 21.715], [3.49, 1.518, 23.237], [1.297, 1.847, 15.218], [6.522, 6.462, 17.319], [7.302, 5.018, 21.714], [7.335, 1.369, 19.59], [3.075, 3.391, 18.701], [8.298, 10.007, 18.771], [0.634, 10.266, 21.224], [1.872, 5.081, 19.604], [0.635, 6.768, 21.225], [8.744, 5.02, 23.239], [5.688, 6.557, 19.113], [7.299, 8.519, 21.717], [2.053, 5.016, 21.708], [9.995, 0.932, 18.485], [10.4, 2.81, 19.186], [5.449, 4.484, 12.885], [9.653, 6.32, 17.977], [4.634, 10.267, 22.814], [7.204, 8.542, 19.617], [3.475, 3.339, 16.837], [8.781, 3.611, 18.458], [3.195, 8.43, 17.164], [2.052, 1.518, 21.707], [9.888, 6.768, 22.811], [10.054, 8.776, 18.903], [5.932, 5.017, 23.184], [7.104, 5.094, 19.645], [4.635, 6.766, 22.814], [5.887, 3.267, 21.229], [5.061, 10.456, 19.122], [6.376, 10.274, 17.714], [6.638, 3.72, 17.1], [3.49, 8.518, 23.236], [4.672, 8.247, 18.612], [0.683, 1.518, 23.179], [4.166, 9.369, 15.763], [0.568, 7.158, 14.923], [9.237, 4.528, 15.497], [8.259, 5.154, 17.049], [3.162, 10.268, 21.424], [8.412, 10.269, 21.427], [5.931, 8.518, 23.189], [1.276, 4.247, 15.537], [1.454, 5.178, 13.121], [3.02, 7.074, 13.907], [8.489, 5.922, 13.843], [6.547, 8.588, 16.148], [3.248, 10.34, 18.306], [4.983, 4.894, 16.159], [4.561, 2.922, 11.797], [3.59, 1.357, 15.253], [6.758, 9.32, 14.166], [0.321, 8.096, 10.796], [4.226, 3.946, 14.304], [0.199, 0.298, 11.662], [10.332, 0.68, 15.947], [1.071, 3.42, 17.853], [10.133, 9.451, 14.698], [1.15, 9.703, 16.963], [3.836, 6.741, 16.197]]}, "run_times": ["melt and quench of 2 cells with the learned potential PET-MAD, 64 runs (162 atoms): 1,998 to 7,492 s each on 4 vCPUs (AMD EPYC, Intel Xeon).", "r²SCAN relaxation, 128 runs (162 atoms): 122 to 1,138 s each on 16 vCPUs (AMD EPYC, Intel Xeon).", "HSE06 single point, 4 runs (162 atoms): 464 to 1,174 s each on 16 vCPUs (AMD EPYC, Intel Xeon)."]}